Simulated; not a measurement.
{"formula": "CaB6", "space_group": "Pm-3m", "property": "the elastic constants, and the bulk, shear and Young's moduli, in a hybrid", "method": {"name": "small strains in a hybrid, starting from the crystal as relaxed in r²SCANh", "program": "dft", "run_in": "r²SCANh", "as_run": ["The DFT code strained the relaxed crystal in r²SCANh. Its stresses are corrected for a coarse k-mesh by runs of r²SCAN. r²SCAN has next to no gap there, so that correction is rough. With unscreened exchange a metal's shear constants may be further off."], "in_general": "The crystal is strained slightly along each independent direction, in the hybrid that relaxed it and its own magnetic order. Each cell's atoms are relaxed on a coarse k-mesh, and r²SCAN's change of stress on a fine one corrects for that, except in a magnetic or correlated insulator, or where a strain nearly closes r²SCAN's gap. The moduli are Hill's means at 0 K. The DFT code relaxes the crystal and each strained cell's atoms, and gives the stresses. Our own scripts combine them and fit the constants.", "caveats": ["Those differ slightly, which adds to the error of any difference between the runs, and can by itself fail a check."]}, "caution": "Some of these results are doubtful; see the notes after them.", "structure": {"cell": {"a": 4.134}, "sites": [["Ca", "1a", 0, 0, 0], ["B", "6f", 0.2023, 0.5, 0.5]], "relaxed_in": "r²SCANh", "starting_structure": "a measured one from the Crystallography Open Database"}, "values": {"bulk_modulus_in_GPa": 157, "shear_modulus_in_GPa": 94, "Young's_modulus_in_GPa": 235}, "notes_on_the_results": {"notes": ["The DFT code strained the relaxed crystal in r²SCANh. Its stresses are corrected for a coarse k-mesh by runs of r²SCAN. r²SCAN has next to no gap there, so that correction is rough. With unscreened exchange a metal's shear constants may be further off.", "Elastic constants in GPa (atoms relaxed under strains of about 2%): C₁₁ = 461, C₁₂ = 4.6, C₄₄ = 46.8.", "A polycrystal, by Hill's mean: bulk modulus 157 GPa, shear modulus 94.0 GPa, Young's modulus 235 GPa, Poisson's ratio 0.25. The crystal is so anisotropic that the mean is only a rough guide, since Reuss's and Voigt's bounds put the shear modulus between 68.7 and 119 GPa.", "With 500 k-points on the coarse mesh in place of 256, the bulk and shear moduli are 157 and 94.0 GPa, and single strains' stiffnesses move by up to 1%.", "Held at the hybrid's lattice and not its own, and with its atoms relaxed, r²SCAN gives a bulk modulus of 156 GPa and a shear modulus of 92.6 GPa."], "on_the_method": {"caveats": ["With 500 k-points on the coarse mesh in place of 256, the bulk and shear moduli are 157 and 94.0 GPa, and single strains' stiffnesses move by up to 1%."]}}, "run_times": {"this_calculation": ["r²SCAN relaxation in a fixed cell for the elastic constants, 3 runs (7 atoms, 16×16×16 k-mesh): from 10 s (3 steps) to 18 s (4 steps) on 16 vCPUs (AMD EPYC), summing to 45 s.", "r²SCANh relaxation in a fixed cell for the elastic constants, 2 runs (7 atoms, 256 k-points, 3 steps): 8 to 10 s each on 16 vCPUs (AMD EPYC).", "r²SCAN single point for the elastic constants, 4 runs (7 atoms): from 5 s (256 k-points) to 7 s (500 k-points) on 4 vCPUs (Intel Xeon), summing to 25 s.", "r²SCAN single point for the elastic constants, 2 runs (7 atoms, 16×16×16 k-mesh): 4 to 6 s each on 16 vCPUs (AMD EPYC).", "r²SCANh single point for the elastic constants, 2 runs (7 atoms, 500 k-points): 11 to 13 s each on 16 vCPUs (AMD EPYC).", "Together these used 28 vCPU-minutes."]}}